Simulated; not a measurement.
{"formula": "Sc2Ir5B4", "space_group": "Fmmm", "property": "Bader charges", "method": {"name": "r²SCAN, with Bader's analysis of the density", "program": "our DFT code", "known_error": "In our tests on over 100 crystals, our DFT code's and VASP's mean charges of an element differed by 0.01 e in the median, and by about 0.3 e at most, in perchlorates, where our DFT code's match a calculation with all the electrons."}, "notes": ["Sites are numbered by element in the order of the structure's list, and are given only where an element's atoms differ by 0.05 e or more.", "A Bader charge is not an oxidation state: in a salt it's usually smaller, and in an alloy it also counts how the atoms share the space.", "Our own script averages the atoms' charges, and gives any maximum of the density on a bond between two like atoms of a non-metal or metalloid to those atoms.", "Electrons between the atoms, as in an electride, count as an atom's unless the density has a maximum there.", "The values leave out spin–orbit coupling."], "structure": {"cell": {"a": 5.411, "b": 9.439, "c": 11.304}, "sites": [["Sc", "8i", 0, 0, 0.3644], ["Ir", "4a", 0, 0, 0], ["Ir", "8e", 0.25, 0.25, 0], ["Ir", "8f", 0.25, 0.25, 0.25], ["B", "16m", 0, 0.151, 0.1361]], "relaxed_in": "r²SCAN", "starting_structure": "a calculated one, made by putting other elements into a structure from the Materials Project or the Crystallography Open Database and relaxing it with the learned potential PET-OMat"}, "values": {"mean_charges_e": {"Sc": 1.71, "Ir": -0.79, "B": 0.13}, "charges_of_unlike_sites_e": {"Ir1": -0.93, "Ir2": -0.52, "Ir3": -0.98}, "mean_basin_volumes_Å3": {"Sc": 11.1, "Ir": 18.4, "B": 7.5}}, "ground_state": {"method": "r²SCAN", "program": "our DFT code", "energy_above_hull_meV_per_atom": 53, "magnetic_order": "none"}, "run_times": {"this_property": ["Our DFT code, r²SCAN single point with Bader charges (11 atoms, 9×9×9 k-mesh): 16 s on 16 vCPUs (AMD EPYC)."]}}